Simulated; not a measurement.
{"material": "amorphous Ge₃₂S₃₈Te₁₈Se₁₂", "nominal_atomic_percent": {"Ge": 32.0, "S": 38.0, "Se": 12.0, "Te": 18.0}, "how_its_cells_were_made": "A learned potential (a NEP) cooled 6 melts of about 100 atoms (starting temperature 1200 K) at 0.7 K/ps, under 0.3 GPa, and another, PET-MAD, annealed them. VASP, in r²SCAN+rVV10 without spin, then relaxed each glass's atoms and volume at 0 K. The melts were cooled under a load, which was chosen to bring six trial glasses near their measured densities. So fast a quench leaves more disorder than a real glass has, and the composition may really crystallise or unmix.", "cell": "Number 3 of 6. One cell's values scatter about the glass's.", "atoms_in_the_cell": {"Ge": 32, "S": 38, "Se": 12, "Te": 18}, "structure": {"method": "A learned potential's quench, last relaxed in r²SCAN+rVV10 by our DFT code.", "cubic_cell_side_angstrom": 14.691, "positions_angstrom": {"Ge": [[3.75, 3.45, 12.29], [13.15, 2.98, 0.54], [8.09, 1.17, 2.68], [11.07, 10.0, 2.67], [4.58, 0.06, 3.4], [6.47, 5.86, 12.52], [3.49, 8.19, 7.72], [12.24, 11.35, 9.22], [6.53, 1.99, 10.79], [13.2, 7.61, 4.0], [5.91, 2.68, 4.94], [3.13, 6.61, 10.87], [11.26, 3.8, 8.83], [14.22, 10.92, 3.54], [8.16, 3.74, 10.38], [5.41, 8.31, 4.91], [13.02, 0.97, 9.44], [7.81, 4.76, 3.03], [5.44, 13.51, 9.31], [1.51, 13.51, 4.7], [5.16, 7.37, 1.75], [9.21, 6.42, 8.52], [3.73, 0.51, 6.67], [5.53, 8.9, 11.74], [2.52, 10.2, 5.02], [10.1, 9.37, 10.12], [10.71, 5.25, 5.49], [11.1, 11.5, 12.52], [13.85, 13.78, 11.61], [0.63, 1.31, 14.09], [7.39, 10.21, 2.65], [0.19, 4.92, 2.74]], "S": [[4.55, 2.91, 10.27], [7.67, 4.82, 8.5], [1.6, 10.32, 2.99], [11.15, 5.91, 9.5], [14.04, 2.81, 13.12], [2.12, 4.92, 11.91], [10.03, 2.52, 10.18], [5.41, 6.58, 10.6], [8.53, 5.19, 12.04], [1.64, 0.74, 5.84], [7.59, 3.05, 1.6], [14.09, 13.13, 4.04], [5.0, 13.88, 5.43], [6.59, 4.79, 4.89], [10.56, 3.37, 6.75], [13.42, 9.6, 5.16], [4.71, 10.43, 4.93], [3.44, 14.3, 8.69], [2.45, 6.49, 8.76], [1.91, 8.39, 6.15], [10.04, 4.61, 3.45], [13.03, 5.03, 1.19], [8.3, 8.24, 9.46], [0.31, 7.26, 2.83], [11.92, 0.14, 11.25], [11.26, 7.78, 2.91], [11.93, 9.16, 8.83], [7.75, 1.39, 4.88], [7.2, 6.3, 1.5], [4.14, 6.99, 3.7], [4.38, 2.28, 3.36], [0.32, 0.11, 10.0], [1.97, 11.97, 6.24], [5.4, 4.22, 13.6], [5.47, 7.46, 6.98], [6.64, 7.77, 13.53], [12.96, 10.81, 1.72], [13.34, 3.18, 9.31]], "Se": [[3.38, 6.89, 0.25], [7.67, 8.51, 4.29], [0.19, 1.73, 1.68], [5.4, 9.77, 1.42], [13.02, 5.77, 5.52], [9.52, 7.1, 6.32], [13.53, 11.38, 11.33], [10.56, 9.1, 12.39], [2.64, 13.68, 2.62], [7.23, 0.36, 9.22], [4.77, 2.62, 7.0], [14.69, 13.69, 13.78]], "Te": [[4.77, 12.81, 11.78], [2.71, 8.84, 12.03], [9.81, 12.0, 10.0], [10.47, 0.18, 2.36], [11.85, 0.06, 7.28], [13.4, 12.54, 7.28], [7.05, 11.52, 12.41], [11.09, 1.45, 0.04], [3.09, 1.18, 13.35], [9.26, 10.04, 0.85], [2.49, 4.71, 1.21], [10.37, 11.04, 4.96], [6.8, 1.23, 13.29], [8.13, 12.35, 4.04], [6.23, 11.48, 7.99], [8.57, 13.92, 13.14], [6.37, 14.06, 1.7], [4.01, 10.22, 9.31]]}}, "density": {"method": "The volume that VASP's r²SCAN+rVV10 gave after the learned potential's quench.", "known_error": "It was about 4% under the measured density in 32 chalcogenide glasses and films.", "g_per_cm3": 3.55}, "thermal_conductivity": {"method": "Calculated by the harmonic theory of Allen and Feldman, in r²SCAN+rVV10 without spin, by our plane-wave PAW DFT code. That relaxed the cell's atoms again at its volume, to 0.003 eV/Å, and found its force constants by perturbation theory, at 300 eV and Γ. They were interpolated to 4×4×4 wavevectors, with the long-ranged forces of the Born charges. A mode's diffusivity sums its couplings to the others by the heat flux, and we gave that sum's delta function a Gaussian's standard deviation of 0.49 meV, which is four spacings of the lower half of the modes. The modes have Bose–Einstein statistics, and the structure is frozen at every temperature. Anharmonicity, the long free paths of sound waves, any electrons' heat and a film's interfaces are left out.", "known_error": "It usually reads low, and it failed its check on changes. For about 35 chalcogenide glasses and films at room temperature, it gave a median of about 0.75 of the measured value, and 0.6 to 1.15 for eight in ten. Most bulk selenides read about 0.7, as did Ge₂Sb₂Te₅, the best-measured film, while one laboratory's films and two Te-rich glasses mostly read high. It followed the changes among bulk Ge–Ga–Se glasses, but among like tellurides it did worse than assuming none. Other temperatures are unchecked, and many such glasses soften or crystallise below 600 K.", "at_300_k_w_per_m_k": 0.137, "along_x_y_and_z_at_300_k_w_per_m_k": [0.136, 0.168, 0.106], "by_temperature_w_per_m_k": {"100 K": 0.117, "150 K": 0.127, "200 K": 0.132, "250 K": 0.135, "300 K": 0.137, "400 K": 0.139, "500 K": 0.14, "600 K": 0.14}}, "dielectric_response": {"method": "Perturbation theory in r²SCAN+rVV10 by our DFT code, on one shifted k-point, with the ions' part from the harmonic modes at Γ. One soft mode can dominate that part in a cell.", "known_error": "These weren't checked against measurements, and defect levels in a quenched cell's gap can inflate them. In 99 chalcogenide cells the electronic constant was a median 6% above that of a method in VASP, and the static one 9%.", "electronic_dielectric_constant": 6.11, "static_dielectric_constant": 8.7, "mean_born_charges_e": {"Ge": 2.44, "S": -1.51, "Se": -1.24, "Te": -0.33}}, "run_times": ["r²SCAN+rVV10 relaxation, perturbation theory with a field and Allen–Feldman sums in our DFT code (100 atoms): 937 s on 16 vCPUs (AMD EPYC)."]}